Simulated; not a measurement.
{"formula": "Na2EuF6", "space_group": "Amm2", "property": "electric field gradients and quadrupole couplings", "method": {"name": "r²SCAN", "program": "dft", "known_error": "In our tests on 74 crystals, none a known magnet or with a U, 83 quadrupole couplings lay typically 10% from the measured ones, but small ones can be far off, and in four salts with nearly degenerate d orbitals Fe's Mössbauer splittings were mostly 1.6 to 3 times too large."}, "notes": ["The gradients are for atoms at rest. Vzz is the tensor's principal value of largest size. A coupling is the size of eQVzz/h, for the isotope's tabulated quadrupole moment Q (Stone, IAEA, INDC(NDS)-0833, 2021). A site's number counts its element's sites in the structure's order.", "Spin–orbit coupling is left out, which can move the gradients at and beside Eu. In our tests it moved some heavy elements' by next to nothing, and Bi's in Bi₂Se₃ by over half.", "The gradients are those of the magnetic state, whose order, uneven filling of the orbitals or slight distortion can give a site a gradient or an asymmetry that the structure's symmetry forbids. Where it makes a site's atoms differ, the largest is given. An NQR line leaves out the hyperfine field of that order, which would split it.", "The remaining notes are on the crystal's structure and ground state.", "r²SCAN puts Eu's filled 4f levels too high, which narrows the gap of a compound of divalent Eu or closes it, and its volume can be 5% too small. It also binds trivalent Eu too weakly, by about 0.6 eV for each Eu atom beyond its usual error, in our test against measurement.", "Beside the open 4f shell of trivalent Ce, Eu or Yb, the gap in r²SCAN usually opens at the 4f levels, and was 4 to 8 times too narrow in our tests on five oxides.", "r²SCAN can choose the wrong magnetic order, or give one to a crystal that really has none."], "caution": "The crystal's structure or ground state is in some doubt; see the notes after the results.", "structure": {"cell": {"a": 3.6, "b": 10.256, "c": 5.932}, "sites": [["Na", "4d", 0, 0.1669, 0], ["Eu", "2b", 0.5, 0, 0.4993], ["F", "2a", 0, 0, 0.7513], ["F", "2b", 0.5, 0, 0.1245], ["F", "4d", 0, 0.125, 0.3728], ["F", "4e", 0.5, 0.196, 0.6665]], "relaxed_in": "r²SCAN", "starting_structure": "a guess, made by putting other elements into another crystal's structure, and relaxing or resizing it with learned potentials"}, "values": {"sites": {"Na": {"Vzz_1e21_V_per_m2": 0.94, "asymmetry": 0.3, "Vzz_axis": "along a", "isotope": "23Na", "quadrupole_coupling_size_MHz": 2.37, "highest_NQR_line_MHz": 1.2}, "Eu": {"Vzz_1e21_V_per_m2": null}, "F1": {"Vzz_1e21_V_per_m2": -4.39, "asymmetry": 0.16}, "F2": {"Vzz_1e21_V_per_m2": 8.48, "asymmetry": 0.47}, "F3": {"Vzz_1e21_V_per_m2": -6.38, "asymmetry": 0.6}, "F4": {"Vzz_1e21_V_per_m2": 8.71, "asymmetry": 0.31}}}, "ground_state": {"method": "r²SCAN", "program": "dft", "energy_above_hull_meV_per_atom": 38, "magnetic_order": "ferromagnetic"}, "notes_on_the_results": {"notes": ["In 10²¹ V/m², Vzz comes out as +2.5 (asymmetry 0.40) at Eu. That isn't given as a value, since the f shell isn't half full, and this calculation can't be relied on for which of its orbitals are filled.", "The remaining notes are on the crystal's structure and ground state.", "The crystal's relaxation began in space group P321 with 9 atoms in the primitive cell, and didn't keep that symmetry.", "Its Eu has a moment of about 6 μB, which marks it as trivalent, or nearly so. The real trivalent ion has no moment in its ground state, since its orbital moment, which is left out here, cancels its spin. r²SCAN also puts its one empty majority-spin 4f level at or just above the Fermi level, which closes any real gap or makes it far too narrow."]}, "run_times": {"this_property": ["r²SCAN single point with electric field gradients, 2 runs (9 atoms, spin-polarised): 4.3 min (1,664 k-points) and 8.9 min (3,584 k-points) on 16 vCPUs (Intel Xeon)."]}}